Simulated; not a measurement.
{"formula": "Ba5Ga2As6", "space_group": "Pbam", "property": "plasma frequency and Fermi velocity", "method": {"name": "r²SCAN+rVV10", "program": "The DFT code and BoltzTraP2 26.3.1", "known_error": "In our tests on 28 metals, its plasma frequencies missed the measured ones by 13% in the median and were mostly too high, most of all in the magnets Fe and FeSn, at 1.7 and 2.6 times the measured."}, "notes": ["BoltzTraP2 interpolated the bands from 144 irreducible k-points. The sums over the Fermi surface are at 300 K, without spin–orbit coupling. The plasma frequency is Drude's, unscreened. All electrons are taken to have one mean free path λ, which isn't calculated. Correlations that make electrons heavier are left out."], "caution": "Some of these results are doubtful; see the notes after them.", "values": {"plasma_frequency_eV": 0.31, "rms_fermi_velocity_1e5_m_per_s": 1.81, "resistivity_times_mean_free_path_1e-16_ohm_m2": null, "lowest_plasma_frequency_eV": 0.13, "highest_plasma_frequency_eV": 0.47, "resistivity_times_mean_free_path_along_best_axis_1e-16_ohm_m2": 485, "resistivity_times_mean_free_path_along_worst_axis_1e-16_ohm_m2": null}, "structure": {"cell": {"a": 12.716, "b": 14.354, "c": 4.387}, "sites": [["Ba", "2a", 0, 0, 0], ["Ba", "4g", 0.0821, 0.2577, 0], ["Ba", "4g", 0.1739, 0.5141, 0], ["Ga", "4h", 0.1832, 0.7088, 0.5], ["As", "4g", 0.1643, 0.8041, 0], ["As", "4h", 0.0045, 0.4136, 0.5], ["As", "4h", 0.161, 0.1029, 0.5]], "relaxed_in": "r²SCAN+rVV10", "starting_structure": "a calculated one from the Alexandria database"}, "ground_state": {"method": "r²SCAN+rVV10", "program": "dft", "energy_above_hull_meV_per_atom": 57, "magnetic_order": "none"}, "notes_on_the_results": {"notes": ["The plasma frequency is 0.47 eV along c, 0.20 along b and 0.13 along a, with a root mean square of 0.31. On their own k-mesh, these sums have 0.034 states per eV and atom at the Fermi level.", "The resistivity times λ is 485 × 10⁻¹⁶ Ω m² along c, 2000 along b and 4500 along a, with a harmonic mean of 1100. A product of over 999 isn't given as a value, since it is only rough, and the k-mesh's noise can make it far too low.", "A plasma frequency under 0.2 eV may be mostly the k-mesh's noise.", "In this method it has few carriers, whose number rests on a slight overlap of the bands, so these figures are only rough.", "The remaining notes are on the crystal's structure and ground state.", "The ground state's bands, in r²SCAN+rVV10, touch or overlap only slightly, and that functional can close a real gap."]}, "run_times": {"this_property": ["r²SCAN+rVV10 single point with band energies, 5 runs (26 atoms, 81 k-points): from 23 s (bands at 28 k-points) to 88 s (bands at 320 k-points) on 16 vCPUs (AMD EPYC), summing to 5.1 min.", "BoltzTraP2, band interpolation and Boltzmann transport, 3 runs (26 atoms, 6 bands): from 2 s (28 irreducible k-points) to 2 s (144 irreducible k-points) on 4 vCPUs (AMD EPYC), summing to 6 s.", "Together these used 82 vCPU-minutes."]}}